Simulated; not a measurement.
{"formula": "TaMo5", "space_group": "C2/m", "property": "surface energy and work function", "of": {"face": "(0 0 1)", "terminations": ["Mo, with Mo at 0.98 Å, Mo at 1.99 Å and Ta at 3.01 Å beneath it as cut", "Mo, with Mo at 1.01 Å and Ta at 2.03 Å beneath it as cut"]}, "method": {"name": "r²SCAN on a slab", "program": "dft", "known_error": "In our r²SCAN tests, work functions were 0.2 eV too low on average and up to 0.7 (37 faces of 16 crystals), and five elements' mean surface energies within 21% of measurement; compounds' are untested."}, "notes": ["The surface stress is rough: in our test on one face of a metal, it went from 0.8 to 1.9 N/m with the mesh and the thickness.", "The cut breaks 56.5 Mo–Mo (2.70 to 3.15 Å) and 6.3 Ta–Mo (3.17 Å) bonds per nm², for the two new faces together.", "The slab's two sides differ, so its energy and stress are their means, and any pair of numbers is in the order of the terminations.", "The slab is bare and stoichiometric. A learned potential (PET-OMat) chose its cut and starting positions, from which r²SCAN relaxed it, with its middle held. A reconstruction may have been missed, and no other thickness was tried.", "The values leave out spin–orbit coupling."], "values": {"mean_surface_energy_J_per_m2": 3.35, "work_function_eV": [3.83, 3.82], "mean_tensile_surface_stress_averaged_over_directions_N_per_m": 2.6, "outer_atoms_move_out_from_slab_middle_A": [{"Mo": -0.21}, {"Mo": -0.2}]}, "structure": {"cell": {"a": 10.034, "b": 3.172, "c": 6.347, "beta": 108.4}, "sites": [["Ta", "2a", 0, 0, 0], ["Mo", "2c", 0, 0, 0.5], ["Mo", "4i", 0.3309, 0, 0.6626], ["Mo", "4i", 0.3319, 0, 0.1691]], "relaxed_in": "r²SCAN", "starting_structure": "a calculated one from the Alexandria database", "slab": {"atoms": 18, "thickness_A": 18.1, "surface_cell": {"a": 3.17, "b": 5.26, "gamma": 107.5}}}, "ground_state": {"method": "r²SCAN", "program": "dft", "energy_above_hull_meV_per_atom": 2, "magnetic_order": "none"}, "notes_on_the_results": {"notes": ["Another cut of this face gives 3.42 J/m², as the mean of its two sides."]}, "run_times": {"this_property": ["The learned potential PET-OMat, first guess at the structure, which DFT may not use (6 atoms): 9 s on 4 vCPUs (AMD EPYC).", "The learned potential PET-OMat, screening and relaxations of candidate slabs, 3 runs (at most 112 atoms): from 24 s (1 face) to 2.5 min (14 faces) on 16 vCPUs, summing to 3.4 min.", "r²SCAN relaxation in a fixed cell, 3 runs (18 atoms, cell with vacuum): from 28 s (72 k-points, 7 steps) to 57 s (72 k-points, 6 steps) on 16 vCPUs (AMD EPYC), summing to 2.2 min.", "r²SCAN single point, 4 runs: from 17 s (18 atoms, 162 k-points, cell with vacuum) to 65 s (18 atoms, 144 k-points, cell with vacuum) on 16 vCPUs (AMD EPYC), summing to 2.5 min.", "r²SCAN single point, 2 runs: 22 s (6 atoms, 2,160 k-points) and 65 s (18 atoms, 198 k-points, cell with vacuum) on 16 vCPUs (AMD EPYC).", "r²SCAN single point (6 atoms, 2,178 k-points): 78 s on 4 vCPUs (Intel Xeon Platinum 8488C).", "r²SCAN relaxation in a fixed cell (18 atoms, 84 k-points, cell with vacuum, 5 steps): 3.0 min on 4 vCPUs (Intel Xeon 6975P-C).", "Together these used 2.8 vCPU-hours.", "These runs were for 4 cuts of its faces together."]}}